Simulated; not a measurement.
{"subject": "InN with Se on 1.39% of the N sites (4.5×10²⁰ cm⁻³)", "series": ["Dopants on 1.39% of the N sites of InN (4.5×10²⁰ cm⁻³)", "Se on N in InN"], "host": {"name": "InN", "space_group": "P6_3mc", "conventional_vectors_ang": {"a": [1.774, 3.072, 0.0], "b": [1.774, -3.072, 0.0], "c": [0.0, 0.0, -5.722]}, "about": "Its lattice was relaxed beforehand in our DFT code, with r²SCAN.", "conduction_edge_at": "Γ", "valence_edge_at": "Γ"}, "cell": {"about": "One neutral dopant in a periodic cell with the undoped lattice, so the dopants form an ordered array, all of them substitutional, with no pairs, clusters or compensating defects. It doesn't show whether so much can be dissolved, or how much of it would be active in a real sample. In particular, one neutral dopant can't form a negative DX centre by taking another's electron.", "formula": "In72N71Se", "nearest_dopants_apart_ang": 12.3, "vectors_ang": [[0.0, 12.289, 0.0], [-10.642, 6.144, 0.0], [0.0, 0.0, 17.166]]}, "structure": {"method": "r²SCAN in VASP 6.6.1 (our patched build), on a k-mesh of 3×3×3, through Γ, with our own optimiser. PBEsol first relaxed 6 starts with no symmetry in a cell of 72 atoms: the dopant on its site, with its neighbours moved out or in, with a bond broken in either of two ways, and shaken. r²SCAN then relaxed the lowest few there, each with the symmetry that it nearly had, and the best once more with no symmetry and a bond stretched. The lowest, and up to three others that might be lower at this concentration, were then relaxed in this cell. A form with less symmetry is taken only if it's lower by about 0.03 eV. In r²SCAN, a dopant whose valence differs from the replaced atom's began with a moment, and unless one is given lost it, or was lower without it. A hybrid's own relaxation, which wasn't run, might trap a carrier that this leaves free.", "site": "N site, beside 4 In", "point_group": "3m", "keeps_the_site's_symmetry": true, "dopant's_move_ang": 0.05, "bonds_ang": ["In 2.564", "In 2.564", "In 2.564", "In 2.593"], "the_replaced_atom's_bonds_ang": ["In 2.161", "In 2.161", "In 2.161", "In 2.171"], "atoms_near_the_dopant_ang": ["Se 0.000 0.000 0.000", "In 0.000 2.408 0.879", "In -2.086 -1.204 0.879", "In 2.086 -1.204 0.879", "In 0.000 0.000 -2.593", "In 0.000 0.000 3.580", "N 0.000 2.105 -2.900", "N -1.823 -1.052 -2.900", "N 1.823 -1.052 -2.900", "N -1.809 3.141 0.045", "N 3.624 -0.003 0.045", "N 1.809 3.141 0.045", "N -1.815 -3.137 0.045", "N -3.625 -0.003 0.045", "N 1.815 -3.137 0.045", "N 0.000 2.088 2.986", "N -1.808 -1.044 2.986", "N 1.808 -1.044 2.986", "In -1.769 3.078 -2.131", "In 3.550 -0.007 -2.131", "In 1.769 3.078 -2.131", "In -1.781 -3.071 -2.131", "In -3.550 -0.007 -2.131", "In 1.781 -3.071 -2.131", "In 3.532 2.039 0.756", "In 0.000 -4.079 0.756", "In -3.533 2.040 0.756"]}, "lattice_strain": {"method": "r²SCAN in VASP 6.6.1 (our patched build): the doped cell's stress, less the undoped cell's and corrected for the plane waves' cutoff and the forces left on its atoms, over the host's stiffness. This is the strain that would free the cell, to first order, averaged over the dopant's orientations. It includes the free carriers' own effect. The bands below are at the undoped lattice, and the gap's further change is the undoped host's under this strain, in r²SCAN.", "known_error": "Against measured lattices, for 17 dopants in Si, Ge, diamond, GaAs, GaSb and two oxides, the median error in the strain over the dopants' density was 0.25 Å³, or 9%, with every sign right, which passed our check. In those oxides, Nb's in SrTiO₃ was 1% too large, and Sn's in In₂O₃ 37% too small. It has no layered host.", "mean_linear_strain_percent": 0.329, "by_axis_percent": {"across c": 0.297, "along c": 0.391}, "linear_strain_over_the_dopants'_density_ang3": 7.38}, "bands": {"method": "Each method is a self-consistent run in VASP 6.6.1 (our patched build) on the structure above, with a Gaussian smearing of 0.08 eV and no spin–orbit coupling. Our own script unfolds its orbitals by projecting them on the host's Bloch states. A doped cell's band edge is where most of the weight of the host's edge state has gone, so the dopant's own states may lie in the gap beyond it. Where the dopant splits degenerate states, an edge or valley is the mean of those that fold onto one k-point of the cell. Changes are from the same cell with no dopant, and an edge's own shift is against the mean potential at the cores of the host's atoms beyond the dopant's neighbours. A share on an atom is that of the weight within all the atoms' spheres. Carriers count as free where over half of their orbital (or 35%, if that gives a whole number of them) lies on the host's few states nearest the edge, or nearly all on its nearest dozen, and the edge itself holds some. Two filled orbitals that share one such state evenly count as one. The plane waves reach 430 eV, with the PAW files In_d_GW, N_GW and Se_GW. The undoped host's Fermi surface for that many carriers comes from fine k-meshes of its primitive cell, in the same method, at 0 K, and gives the rigid bands' values. The unfolded band's shift and slope at one pair of k-points then give the values with the dopant, and those with the same carriers in a uniform background in its place. Those points lie away from the array's Bragg planes, on HSE06's surface for the nearest of 0.5, 1, 2 or 3 carriers in the cell. An ordered array also slows an orbital just by mixing in the host's states that it folds nearby, as a random alloy wouldn't. So the slope is divided by that which the same mixture of up to 14 of the nearest would have in the rigid bands. The Fermi level and the edges keep the array's repulsion between those states, except among nearly level ones, whose mean is taken. The optical mass is ne²/ε₀ωp², with ωp unscreened, so a measured plasma edge lies lower by about √ε∞. It has no enhancement by phonons. None of these functionals has the carriers' dynamical screening, which narrows a real doped crystal's gap, and only the hybrid has part of their exchange. The absorption edge is the lowest vertical transition that the carriers don't block, whether or not it's allowed, with no excitons or band tails. The band that holds no carriers is taken to shift as its edge does. The array folds host states near the conduction edge onto each other, and the dopant's self-consistent potential mixes them. The scattering potential is the root-mean-square matrix element between those that first become nearly level, about 0.90 eV from the edge and 0.37 Å⁻¹ apart, times the cell's volume. Where a second band is nearly level at the same wavevector, the mean includes the element with it too, which may be zero by symmetry. In the Born approximation the rate of scattering between them goes as its square. It isn't a mobility, and says nothing of scattering between other states. It's left out where the dopant mixes them strongly with further levels.", "known_error": "The masses missed our check against measured plasma energies: for 10 pairs of host and dopant, HSE06's median error was 32%, and the meta-GGAs' 19 to 34%. In HSE06, Mo in In₂O₃ got no mass, and counts as a miss. P in Ge was within 1%, Sn in In₂O₃ about 10% too light, C in GaAs 45% too heavy, and Nb in SrTiO₃ 65% too light. Two labs' masses for Al in ZnO themselves differ by a factor of 1.8. The rise of the absorption edge, or of the Fermi level over the valence edge, missed our check: for 10 donors in oxides and GaN, HSE06's was always above the measured one, by a median of 0.24 eV, or 82%, and the meta-GGAs' by 0.23 to 0.29 eV. It had the right order in 39 of the 41 pairs of one lab's samples that differ by over 0.05 eV. The gap's narrowing by carriers missed our check: for Si in β-Ga₂O₃ and Zn in GaAs, HSE06 gave only about 12% of that inferred from measurements, and the meta-GGAs about 5%. In our tests on F in ZnO and Al in Si, a cutoff of 620 eV with finer grids moved the meta-GGAs' change of gap, Fermi level and mass by at most 1%. For Al in 54 atoms of Si, a finer k-mesh moved HSE06's by 3%, 1% and under 1%. The array's shape matters. For 147 dopants in two shapes of cell, scaled to one concentration, r²SCAN's change of gap differed by a median of 0.012 eV (28% of it), and for one in ten by over 0.04 eV, or more than its own size. Between two shapes of cell, for 120 donors and acceptors in r²SCAN, the dopant's effect on the Fermi level differed by a median of 0.006 eV (2% of its depth), and for one in ten by over 0.04 eV (9%). Its effect on the mass differed by under 4% of the mass for nine in ten.", "r²SCAN, a meta-GGA": {"k_mesh": "3×3×3, through Γ", "spin": "It was run without spin.", "outcome": "Each dopant gives 1 free electron to the host's conduction band, or 4.5×10²⁰ cm⁻³.", "undoped_gap_eV": 0.068, "conduction_edge": {"note": "It isn't well defined, since this method nearly closes the host's gap, so that it mixes with a valence state of the same symmetry."}, "valence_edge": {"shift_eV": -0.019, "weight_kept_percent": 99, "on_the_dopant_percent": 0.4}, "free_electrons": {"with_the_dopant": {"fermi_level_above_the_valence_edge_eV": 1.328, "absorption_edge's_rise_eV": 1.36, "optical_mass_in_electron_masses": 0.333, "unscreened_plasma_energy_eV": 1.36}, "undoped_in_a_uniform_background": {"fermi_level_above_the_conduction_edge_eV": 1.255, "absorption_edge's_rise_eV": 1.346, "optical_mass_in_electron_masses": 0.333, "unscreened_plasma_energy_eV": 1.36}, "undoped_with_rigid_bands": {"fermi_level_above_the_conduction_edge_eV": 1.253, "absorption_edge's_rise_eV": 1.353, "optical_mass_in_electron_masses": 0.333, "optical_mass_by_axis": {"across c": 0.344, "along c": 0.314}, "unscreened_plasma_energy_eV": 1.36, "states_at_the_fermi_level_per_eV_cm3": 1.1e+21}, "rigid_bands'_change_with_spin_orbit_coupling": {"fermi_level's_depth_eV": -0.003, "optical_mass_percent": 0}}, "band_at_the_fermi_surface": {"slope_over_the_undoped_band's": 1.0, "with_only_the_seven_nearest_put_down_to_the_array": 1.0, "with_the_array's_own_slowing": 1.0, "weight_kept_percent": 99, "on_the_dopant_percent": 0.6, "mostly_in_its_shell": "p", "on_the_replaced_atom_when_undoped_percent": 0.8}}, "TASK, a meta-GGA made for band gaps": {"k_mesh": "3×3×3, through Γ", "spin": "It was run without spin.", "outcome": "Each dopant gives 1 free electron to the host's conduction band, or 4.5×10²⁰ cm⁻³.", "undoped_gap_eV": 0.585, "gap_change_eV": 0.002, "conduction_edge": {"shift_eV": -0.018, "weight_kept_percent": 99, "on_the_dopant_percent": 0.4}, "valence_edge": {"shift_eV": -0.019, "weight_kept_percent": 99, "on_the_dopant_percent": 0.4}, "free_electrons": {"with_the_dopant": {"fermi_level_above_the_conduction_edge_eV": 1.17, "fermi_level_above_the_valence_edge_eV": 1.758, "absorption_edge's_rise_eV": 1.275, "optical_mass_in_electron_masses": 0.308, "unscreened_plasma_energy_eV": 1.41}, "undoped_in_a_uniform_background": {"gap_change_eV": -0.024, "fermi_level_above_the_conduction_edge_eV": 1.181, "absorption_edge's_rise_eV": 1.259, "optical_mass_in_electron_masses": 0.307, "unscreened_plasma_energy_eV": 1.41}, "undoped_with_rigid_bands": {"fermi_level_above_the_conduction_edge_eV": 1.173, "absorption_edge's_rise_eV": 1.275, "optical_mass_in_electron_masses": 0.307, "optical_mass_by_axis": {"across c": 0.317, "along c": 0.288}, "unscreened_plasma_energy_eV": 1.41, "states_at_the_fermi_level_per_eV_cm3": 9.7e+20}}, "band_at_the_fermi_surface": {"slope_over_the_undoped_band's": 1.0, "with_only_the_seven_nearest_put_down_to_the_array": 1.0, "with_the_array's_own_slowing": 1.0, "weight_kept_percent": 99, "on_the_dopant_percent": 0.5, "mostly_in_its_shell": "p", "on_the_replaced_atom_when_undoped_percent": 0.9}, "scattering_potential_for_electrons_eV_ang3": 43.0}, "LAK, a meta-GGA made for gaps and bonding": {"k_mesh": "3×3×3, through Γ", "spin": "It was run without spin.", "outcome": "Each dopant gives 1 free electron to the host's conduction band, or 4.5×10²⁰ cm⁻³.", "undoped_gap_eV": 0.345, "gap_change_eV": 0.016, "conduction_edge": {"shift_eV": -0.004, "weight_kept_percent": 99, "on_the_dopant_percent": 0.4}, "valence_edge": {"shift_eV": -0.02, "weight_kept_percent": 99, "on_the_dopant_percent": 0.4}, "free_electrons": {"with_the_dopant": {"fermi_level_above_the_conduction_edge_eV": 1.171, "fermi_level_above_the_valence_edge_eV": 1.532, "absorption_edge's_rise_eV": 1.284, "optical_mass_in_electron_masses": 0.325, "unscreened_plasma_energy_eV": 1.37}, "undoped_in_a_uniform_background": {"gap_change_eV": -0.009, "fermi_level_above_the_conduction_edge_eV": 1.181, "absorption_edge's_rise_eV": 1.269, "optical_mass_in_electron_masses": 0.324, "unscreened_plasma_energy_eV": 1.38}, "undoped_with_rigid_bands": {"fermi_level_above_the_conduction_edge_eV": 1.178, "absorption_edge's_rise_eV": 1.274, "optical_mass_in_electron_masses": 0.324, "optical_mass_by_axis": {"across c": 0.334, "along c": 0.307}, "unscreened_plasma_energy_eV": 1.38, "states_at_the_fermi_level_per_eV_cm3": 1e+21}}, "band_at_the_fermi_surface": {"slope_over_the_undoped_band's": 1.0, "with_only_the_seven_nearest_put_down_to_the_array": 1.0, "with_the_array's_own_slowing": 1.0, "weight_kept_percent": 99, "on_the_dopant_percent": 0.5, "mostly_in_its_shell": "p", "on_the_replaced_atom_when_undoped_percent": 0.8}, "scattering_potential_for_electrons_eV_ang3": 33.0}, "no_result": {"HSE06": "It wasn't run in this cell."}, "agreement": "The methods agree on the number of free carriers. At the undoped lattice the gap changes by no more than 0.01 eV in TASK, and widens in LAK. Against the rigid bands', the optical mass changes by no more than 8% in r²SCAN, TASK and LAK."}, "run_times": ["PBEsol relaxation of a doped cell in VASP, 6 runs (72 atoms): 241 to 714 s each on 8 vCPUs (AMD EPYC).", "r²SCAN relaxation of a doped cell in VASP, 4 runs (72 to 144 atoms): 1,900 to 12,870 s each on 32 vCPUs (AMD EPYC).", "r²SCAN bands of the doped cell in VASP (144 atoms): 3,392 s on 32 vCPUs (AMD EPYC).", "r²SCAN bands of the undoped cell in VASP (144 atoms): 5,051 s on 32 vCPUs (Intel Xeon).", "r²SCAN bands of the undoped cell with carriers in a uniform background in VASP (144 atoms): 3,722 s on 32 vCPUs (AMD EPYC).", "TASK bands of the doped cell in VASP (144 atoms): 5,632 s on 32 vCPUs (AMD EPYC).", "TASK bands of the undoped cell in VASP (144 atoms): 4,731 s on 32 vCPUs (AMD EPYC).", "TASK bands of the undoped cell with carriers in a uniform background in VASP (144 atoms): 4,685 s on 32 vCPUs (AMD EPYC).", "LAK bands of the doped cell in VASP (144 atoms): 6,247 s on 32 vCPUs (AMD EPYC).", "LAK bands of the undoped cell in VASP (144 atoms): 4,636 s on 32 vCPUs (AMD EPYC).", "LAK bands of the undoped cell with carriers in a uniform background in VASP (144 atoms): 4,117 s on 32 vCPUs (Intel Xeon).", "r²SCAN stress of the doped cell in VASP (144 atoms): 7,857 s on 32 vCPUs (AMD EPYC).", "r²SCAN stress of the undoped cell in VASP (144 atoms): 5,098 s on 32 vCPUs (AMD EPYC)."]}